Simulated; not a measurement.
{"formula": "Y2ScZn2", "space_group": "P4/mbm", "property": "a calculation that gave no result", "of": {"calculation": "magnetocrystalline anisotropy", "settings": {"functional": "r2SCAN", "self-consistent": false}}, "method": {"name": "magnetocrystalline anisotropy, for the crystal as relaxed in r²SCAN", "program": "dft"}, "caution": "The crystal's structure or ground state is in some doubt; see the notes after the results.", "structure": {"cell": {"a": 7.936, "c": 3.777}, "sites": [["Y", "4g", 0.1712, 0.6712, 0], ["Sc", "2b", 0, 0, 0.5], ["Zn", "4h", 0.3737, 0.8737, 0.5]], "relaxed_in": "r²SCAN", "starting_structure": "a calculated one from the Alexandria database"}, "ground_state": {"method": "r²SCAN", "program": "dft", "energy_above_hull_meV_per_atom": 60, "magnetic_order": "antiferromagnetic"}, "notes_on_the_results": {"notes": ["The anisotropy is not settled, since the spins' response to spin–orbit coupling could not be solved.", "The remaining notes are on the crystal's structure and ground state.", "Only some starts reach its moments, and DFT often gives such a metal moments that the real one lacks, so this one's may not be real."]}, "run_times": {"this_calculation": ["r²SCAN single point with force-theorem magnetic anisotropy, stopped by an error (20 atoms, 108 k-points, spin-polarised): 2.5 min on 16 vCPUs (AMD EPYC)."]}}